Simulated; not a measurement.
{"formula": "Li4CuI5", "space_group": "R3m", "property": "Bader charges", "method": {"name": "r²SCAN+rVV10, with Bader's analysis of the density", "program": "our DFT code", "known_error": "In our tests on over 100 crystals, our DFT code's and VASP's mean charges of an element differed by 0.01 e in the median, and by about 0.3 e at most, in perchlorates, where our DFT code's match a calculation with all the electrons."}, "notes": ["Sites are numbered by element in the order of the structure's list, and are given only where an element's atoms differ by 0.05 e or more.", "A Bader charge is not an oxidation state: in a salt it's usually smaller, and in an alloy it also counts how the atoms share the space.", "Our own script averages the atoms' charges, and gives any maximum of the density on a bond between two like atoms of a non-metal or metalloid to those atoms.", "The values leave out spin–orbit coupling.", "The remaining notes are on the crystal's structure and ground state.", "r²SCAN binds monovalent Cu in halides too weakly against divalent Cu and the metal, by 0.3 to 0.5 eV for each Cu atom in our tests against measurement. So it makes the real CuCl, CuBr and CuI unstable, and halides with less Cu too stable.", "r²SCAN+rVV10 puts Cu's and Ag's filled d levels too high, so such a compound's gap is typically 1 to 2 eV too narrow, and can close."], "values": {"mean_charges_e": {"Li": 0.89, "Cu": 0.39, "I": -0.79}, "charges_of_unlike_sites_e": {"I1": -0.89, "I2": -0.89, "I3": -0.52, "I4": -0.89, "I5": -0.76}, "mean_basin_volumes_Å3": {"Li": 4.0, "Cu": 17.6, "I": 54.3}}, "structure": {"cell": {"a": 4.403, "c": 54.707}, "sites": [["Li", "3a", 0, 0, 0], ["Li", "3a", 0, 0, 0.197], ["Li", "3a", 0, 0, 0.4011], ["Li", "3a", 0, 0, 0.5985], ["Cu", "3a", 0, 0, 0.7982], ["I", "3a", 0, 0, 0.0502], ["I", "3a", 0, 0, 0.2471], ["I", "3a", 0, 0, 0.4512], ["I", "3a", 0, 0, 0.6486], ["I", "3a", 0, 0, 0.8461]], "relaxed_in": "r²SCAN+rVV10", "starting_structure": "a calculated one from the Alexandria database"}, "ground_state": {"method": "r²SCAN+rVV10", "program": "our DFT code", "energy_above_hull_meV_per_atom": 17, "magnetic_order": "none"}, "run_times": {"this_property": ["Our DFT code, r²SCAN+rVV10 single point with Bader charges (10 atoms, 169 k-points): 37 s on 4 vCPUs (Intel Xeon)."]}}